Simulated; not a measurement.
{"formula": "Bi2FeO(SeO3)2Cl3", "space_group": "P2_1/m", "property": "phonon spectrum", "method": {"name": "harmonic phonons by finite displacements in r²SCAN+U+rVV10", "program": "The DFT code for the forces and phonopy 4.13 for the interpolation, with our own scripts for the force constants and sums", "known_error": "In our tests of r²SCAN on magnetic insulators, mostly with a U, the highest optical frequency at Γ, without any longitudinal shift, was typically 1% from the measured one and at worst 35% (17 crystals), and the entropy, which lacks the spins' part, up to 22% too low (4)."}, "notes": ["The force constants are from frozen waves at 8 distinct wavevectors, on a superlattice that is at least 14 Å across.", "The LO–TO splitting is from Born charges and ε∞ found by perturbation theory with PBEsol+U, on the crystal as relaxed in PBEsol+U, with a U of 3.5 eV on Fe, so the longitudinal modes and the highest frequency are less sure than the rest.", "The optical frequencies at Γ are without the shift of the longitudinal modes.", "The sums over the modes are given whether or not the crystal survives to each temperature, and leave out anharmonicity, thermal expansion and the spins' part.", "An instability between the calculated wavevectors could be missed, as could a weak one to a uniform strain.", "The Debye temperature is that of a Debye spectrum with the same mean frequency, and can lie far from the usual one, which rests on the sound waves.", "The dispersion's lines are in the reciprocal axes of the conventional cell, and run from Γ up to the wave that doubles the primitive cell. A point with * is interpolated, which is least sure for the lowest branches, and can make a real mode imaginary. At ζ = 0 the longitudinal modes have their shift for that direction.", "Wavevectors q are in the reciprocal axes of the conventional cell.", "The vibrations are calculated without spin–orbit coupling, which can shift them with such heavy atoms.", "The remaining notes are on the crystal's structure and ground state.", "In our tests on oxides, the gap in r²SCAN with a U missed measured ones by 0.5 eV on average, and was about as often too wide as too narrow.", "r²SCAN+U+rVV10 can choose the wrong magnetic order, or give one to a crystal that really has none."], "structure": {"cell": {"a": 8.518, "b": 7.123, "c": 8.599, "beta": 107.11}, "sites": [["Bi", "2e", 0.2176, 0.25, 0.7717], ["Bi", "2e", 0.3083, 0.25, 0.2605], ["Fe", "2a", 0, 0, 0], ["Se", "2e", 0.7584, 0.25, 0.6781], ["Se", "2e", 0.8935, 0.25, 0.2889], ["Cl", "2e", 0.48, 0.25, 0.0275], ["Cl", "4f", 0.3824, 0.0142, 0.6182], ["O", "2e", 0.099, 0.25, 0.3759], ["O", "2e", 0.1059, 0.25, 0.0187], ["O", "2e", 0.934, 0.25, 0.6288], ["O", "4f", 0.1294, 0.5616, 0.8436], ["O", "4f", 0.2068, 0.562, 0.185]], "relaxed_in": "r²SCAN+U+rVV10 (U = 2.5 eV on Fe)", "starting_structure": "a measured one from the Crystallography Open Database"}, "values": {"has_imaginary_modes": false, "highest_frequency_cm-1": 844, "optical_frequencies_at_gamma_cm-1": [42, 54, 56, 57, 62, 64, 67, 68, 74, 82, 89, 95, 97, 101, 108, 109, 110, 113, 113, 116, 128, 133, 137, 137, 144, 145, 150, 153, 154, 155, 163, 168, 170, 175, 178, 188, 194, 196, 204, 210, 213, 218, 228, 228, 234, 238, 245, 265, 271, 277, 288, 303, 306, 313, 321, 322, 326, 329, 335, 343, 351, 360, 371, 382, 390, 394, 400, 401, 419, 477, 479, 497, 501, 508, 517, 599, 601, 650, 656, 672, 705, 718, 719, 802, 803, 817, 817], "highest_longitudinal_frequency_at_gamma_cm-1": 840, "frequencies_at_zone_boundary_cm-1": {"q = (0, 0, 1/2)": [27, 34, 36, 40, 52, 59, 63, 63, 64, 68, 69, 81, 89, 94, 97, 97, 100, 104, 105, 115, 117, 126, 128, 128, 131, 132, 133, 133, 139, 144, 145, 157, 163, 168, 172, 174, 179, 190, 191, 194, 201, 203, 207, 212, 216, 220, 233, 239, 241, 243, 260, 267, 268, 294, 307, 313, 314, 321, 327, 328, 335, 337, 351, 352, 352, 371, 380, 393, 394, 400, 400, 442, 483, 490, 495, 501, 508, 517, 599, 601, 650, 686, 687, 696, 719, 721, 801, 802, 818, 820], "q = (0, 1/2, 1/2)": [28, 28, 54, 54, 63, 63, 69, 69, 81, 81, 86, 86, 88, 88, 103, 103, 107, 107, 111, 111, 115, 115, 123, 123, 123, 123, 143, 143, 144, 144, 153, 153, 161, 161, 175, 175, 181, 181, 187, 187, 209, 209, 224, 224, 229, 229, 242, 242, 251, 251, 258, 258, 280, 280, 314, 314, 318, 318, 325, 325, 336, 336, 352, 352, 368, 368, 390, 390, 396, 396, 414, 414, 467, 467, 489, 489, 537, 537, 621, 621, 678, 678, 693, 693, 720, 720, 801, 801, 819, 819], "q = (1/2, 0, 0)": [29, 30, 44, 45, 49, 52, 60, 62, 68, 70, 72, 78, 83, 88, 94, 97, 103, 110, 112, 113, 114, 116, 121, 132, 134, 135, 136, 140, 143, 151, 152, 159, 160, 162, 166, 166, 176, 185, 185, 198, 206, 208, 211, 214, 218, 222, 232, 236, 238, 257, 264, 269, 275, 288, 301, 307, 313, 320, 321, 326, 329, 337, 344, 350, 360, 371, 382, 393, 393, 401, 402, 434, 478, 479, 501, 508, 513, 517, 599, 601, 650, 656, 674, 718, 718, 719, 803, 808, 818, 844], "q = (1/2, 0, 1/2)": [30, 30, 39, 46, 49, 57, 61, 62, 70, 71, 71, 82, 86, 89, 93, 98, 101, 106, 112, 113, 114, 116, 120, 123, 130, 138, 139, 140, 144, 149, 153, 154, 156, 160, 171, 178, 179, 184, 188, 196, 199, 204, 206, 212, 217, 235, 236, 237, 240, 247, 259, 266, 269, 295, 307, 308, 314, 321, 323, 328, 334, 336, 351, 351, 353, 370, 380, 394, 396, 400, 401, 421, 479, 497, 497, 501, 508, 516, 599, 601, 650, 683, 689, 699, 716, 719, 800, 809, 823, 827], "q = (1/2, 1/2, 1/2)": [34, 34, 54, 54, 59, 59, 74, 74, 79, 79, 86, 86, 91, 91, 103, 103, 108, 108, 111, 111, 115, 115, 122, 122, 125, 125, 133, 133, 150, 150, 156, 156, 162, 162, 174, 174, 177, 177, 189, 189, 204, 204, 229, 229, 231, 231, 242, 242, 249, 249, 258, 258, 279, 279, 310, 310, 318, 318, 325, 325, 335, 335, 352, 352, 369, 369, 391, 391, 395, 395, 414, 414, 468, 468, 489, 489, 536, 536, 623, 623, 679, 679, 684, 684, 720, 720, 805, 805, 822, 822], "q = (0, 1/2, 0)": [37, 37, 47, 47, 62, 62, 73, 73, 75, 75, 82, 82, 89, 89, 94, 94, 103, 103, 112, 112, 114, 114, 129, 129, 130, 130, 140, 140, 147, 147, 158, 158, 163, 163, 176, 176, 181, 181, 191, 191, 206, 206, 219, 219, 226, 226, 243, 243, 250, 250, 260, 260, 287, 287, 305, 305, 318, 318, 326, 326, 334, 334, 352, 352, 372, 372, 391, 391, 395, 395, 414, 414, 467, 467, 488, 488, 544, 544, 619, 619, 659, 659, 715, 715, 720, 720, 804, 804, 817, 817], "q = (1/2, 1/2, 0)": [40, 40, 50, 50, 58, 58, 68, 68, 78, 78, 84, 84, 89, 89, 100, 100, 106, 106, 108, 108, 115, 115, 126, 126, 134, 134, 140, 140, 142, 142, 151, 151, 165, 165, 177, 177, 181, 181, 185, 185, 207, 207, 221, 221, 230, 230, 242, 242, 251, 251, 260, 260, 286, 286, 301, 301, 318, 318, 327, 327, 331, 331, 352, 352, 370, 370, 391, 391, 397, 397, 419, 419, 467, 467, 488, 488, 544, 544, 618, 618, 660, 660, 698, 698, 721, 721, 808, 808, 823, 823]}, "dispersion_cm-1": {"(ζ, 0, 0)": {"ζ = 0": [0, 0, 0, 42, 54, 56, 57, 62, 67, 67, 68, 75, 83, 89, 95, 97, 101, 108, 110, 112, 113, 116, 128, 133, 135, 137, 144, 145, 150, 151, 153, 154, 155, 163, 168, 170, 175, 180, 188, 194, 204, 208, 210, 213, 218, 228, 234, 237, 240, 245, 266, 271, 277, 290, 303, 306, 314, 321, 322, 327, 329, 335, 343, 351, 361, 371, 382, 391, 394, 400, 401, 434, 477, 479, 501, 508, 511, 517, 599, 601, 650, 657, 672, 716, 718, 719, 802, 810, 817, 840], "ζ = 1/4*": [19, 21, 32, 43, 53, 56, 59, 59, 67, 69, 69, 78, 82, 90, 93, 98, 104, 107, 108, 112, 114, 122, 123, 133, 134, 138, 139, 141, 147, 151, 153, 156, 156, 163, 168, 168, 178, 179, 192, 195, 199, 209, 212, 216, 220, 222, 234, 237, 237, 252, 266, 270, 276, 289, 302, 306, 313, 321, 321, 326, 329, 336, 344, 351, 360, 371, 382, 392, 393, 401, 402, 434, 478, 479, 501, 508, 512, 517, 599, 601, 650, 657, 673, 717, 718, 719, 802, 809, 817, 842], "ζ = 1/2": [29, 30, 44, 45, 49, 52, 60, 62, 68, 70, 72, 78, 83, 88, 94, 97, 103, 110, 112, 113, 114, 116, 121, 132, 134, 135, 136, 140, 143, 151, 152, 159, 160, 162, 166, 166, 176, 185, 185, 198, 206, 208, 211, 214, 218, 222, 232, 236, 238, 257, 264, 269, 275, 288, 301, 307, 313, 320, 321, 326, 329, 337, 344, 350, 360, 371, 382, 393, 393, 401, 402, 434, 478, 479, 501, 508, 513, 517, 599, 601, 650, 656, 674, 718, 718, 719, 803, 808, 818, 844]}, "(0, ζ, 0)": {"ζ = 0": [0, 0, 0, 42, 54, 56, 60, 64, 64, 67, 68, 74, 82, 95, 97, 101, 105, 109, 110, 110, 113, 113, 116, 128, 133, 137, 137, 144, 145, 150, 153, 155, 163, 168, 170, 175, 178, 188, 188, 194, 196, 205, 210, 213, 218, 228, 228, 234, 245, 265, 271, 277, 277, 289, 303, 313, 313, 321, 322, 326, 329, 336, 343, 351, 360, 373, 382, 390, 394, 400, 401, 419, 477, 479, 497, 508, 517, 562, 599, 601, 656, 672, 705, 716, 718, 719, 802, 803, 817, 817], "ζ = 1/4*": [21, 24, 41, 49, 60, 63, 65, 66, 69, 72, 75, 77, 83, 92, 95, 102, 106, 107, 108, 111, 112, 118, 118, 128, 130, 132, 140, 142, 144, 153, 153, 159, 164, 166, 173, 175, 183, 185, 188, 193, 197, 212, 212, 214, 224, 227, 231, 233, 252, 257, 266, 277, 283, 285, 302, 308, 318, 319, 322, 327, 332, 338, 341, 358, 367, 378, 382, 387, 396, 400, 401, 416, 471, 474, 491, 505, 521, 559, 607, 612, 654, 669, 708, 716, 719, 720, 803, 804, 817, 817], "ζ = 1/2": [37, 37, 47, 47, 62, 62, 73, 73, 75, 75, 82, 82, 89, 89, 94, 94, 103, 103, 112, 112, 114, 114, 129, 129, 130, 130, 140, 140, 147, 147, 158, 158, 163, 163, 176, 176, 181, 181, 191, 191, 206, 206, 219, 219, 226, 226, 243, 243, 250, 250, 260, 260, 287, 287, 305, 305, 318, 318, 326, 326, 334, 334, 352, 352, 372, 372, 391, 391, 395, 395, 414, 414, 467, 467, 488, 488, 544, 544, 619, 619, 659, 659, 715, 715, 720, 720, 804, 804, 817, 817]}, "(0, 0, ζ)": {"ζ = 0": [0, 0, 0, 42, 54, 56, 57, 62, 64, 67, 68, 74, 89, 91, 95, 97, 101, 108, 109, 110, 113, 116, 128, 133, 134, 137, 139, 145, 150, 152, 154, 155, 158, 163, 168, 170, 175, 179, 188, 194, 200, 204, 210, 213, 218, 228, 230, 237, 240, 245, 265, 271, 277, 293, 303, 306, 314, 321, 322, 329, 330, 335, 349, 351, 360, 371, 382, 394, 395, 400, 401, 441, 477, 489, 497, 501, 508, 517, 599, 601, 650, 672, 691, 706, 718, 719, 802, 804, 817, 819], "ζ = 1/4*": [19, 20, 30, 43, 53, 56, 59, 63, 63, 67, 68, 79, 89, 92, 94, 100, 102, 108, 108, 113, 116, 119, 124, 126, 133, 135, 137, 141, 145, 145, 150, 156, 163, 167, 170, 171, 179, 182, 189, 194, 203, 203, 210, 211, 215, 226, 233, 238, 240, 243, 262, 270, 272, 293, 307, 307, 317, 321, 321, 330, 331, 336, 350, 351, 357, 371, 381, 394, 394, 400, 401, 442, 480, 490, 496, 501, 508, 517, 599, 601, 650, 677, 691, 702, 719, 719, 802, 802, 818, 819], "ζ = 1/2": [27, 34, 36, 40, 52, 59, 63, 63, 64, 68, 69, 81, 89, 94, 97, 97, 100, 104, 105, 115, 117, 126, 128, 128, 131, 132, 133, 133, 139, 144, 145, 157, 163, 168, 172, 174, 179, 190, 191, 194, 201, 203, 207, 212, 216, 220, 233, 239, 241, 243, 260, 267, 268, 294, 307, 313, 314, 321, 327, 328, 335, 337, 351, 352, 352, 371, 380, 393, 394, 400, 400, 442, 483, 490, 495, 501, 508, 517, 599, 601, 650, 686, 687, 696, 719, 721, 801, 802, 818, 820]}}, "density_of_states": {"bin_width_cm-1": 50, "percent_of_modes": [4, 14, 16, 12, 10, 6, 10, 7, 3, 4, 3, 0, 2, 4, 3, 0, 4]}, "mean_frequency_cm-1": 288, "mean_frequency_by_element_cm-1": {"Bi": 85, "Fe": 246, "Se": 259, "Cl": 155, "O": 418}, "debye_temperature_of_the_mean_frequency_K": 553, "widest_gap_cm-1": 79, "branch_groups": [{"branches": 72, "range_cm-1": [0, 445], "kinetic_energy_percent": {"O": 36, "Cl": 25, "Bi": 17, "Se": 14}}, {"branches": 6, "range_cm-1": [466, 562], "kinetic_energy_percent": {"O": 90}}, {"branches": 2, "range_cm-1": [599, 623], "kinetic_energy_percent": {"O": 84, "Se": 15}}, {"branches": 6, "range_cm-1": [650, 721], "kinetic_energy_percent": {"O": 86, "Se": 13}}, {"branches": 4, "range_cm-1": [800, 844], "kinetic_energy_percent": {"O": 88, "Se": 11}}], "zero_point_energy_meV_per_atom": 53.6, "vibrational_free_energy_meV_per_atom": {"50 K": 53, "100 K": 50, "200 K": 35, "298 K": 12, "600 K": -97, "1000 K": -299}, "vibrational_entropy_J_per_K_mol_atoms": {"50 K": 3.2, "100 K": 8.8, "200 K": 18.9, "298 K": 26.5, "600 K": 42.1, "1000 K": 54.4}, "isochoric_heat_capacity_J_per_K_mol_atoms": {"50 K": 5.4, "100 K": 11.2, "200 K": 17.6, "298 K": 20.5, "600 K": 23.6, "1000 K": 24.4}, "isochoric_specific_heat_at_298_K_J_per_g_K": 0.363, "mean_on_site_force_constant_N_per_m": {"Bi": 135, "Fe": 237, "Se": 502, "Cl": 58, "O": 205}, "rms_displacement_along_one_axis_at_298_K_Å": {"Bi": 0.108, "Fe": 0.087, "Se": 0.089, "Cl": 0.129, "O": 0.106}, "rms_displacement_along_one_axis_at_0_K_Å": {"Bi": 0.036, "Fe": 0.041, "Se": 0.038, "Cl": 0.061, "O": 0.06}, "rms_displacement_by_axis_at_298_K_Å": {"Bi": {"a": 0.105, "b": 0.097, "c": 0.119}, "Fe": {"a": 0.092, "b": 0.073, "c": 0.091}, "Se": {"a": 0.097, "b": 0.079, "c": 0.088}, "Cl": {"a": 0.117, "b": 0.136, "c": 0.127}, "O": {"a": 0.108, "b": 0.1, "c": 0.109}}}, "ground_state": {"method": "r²SCAN+U+rVV10", "program": "dft", "energy_above_hull_meV_per_atom": 0, "magnetic_order": "antiferromagnetic"}, "notes_on_the_results": {"notes": ["The zone's boundary is listed only where a wave doubles the cell. The softest mode there has 64% of its kinetic energy on Bi, 13% on Se and 11% on Cl, and moves the atoms mostly along b.", "The forces are those of its calculated antiferromagnetic order at 0 K."]}, "run_times": {"this_property": ["r²SCAN+U+rVV10 single point, 233 runs (spin-polarised): from 30 s (30 atoms, 64 k-points) to 15 min (60 atoms, 32 k-points) on 16 vCPUs, summing to 16 h.", "PBEsol+U single point (30 atoms, 24 k-points, spin-polarised): 22 s on 16 vCPUs (Intel Xeon).", "PBEsol+U relaxation, 2 runs (30 atoms, spin-polarised): 44 s (24 k-points, 11 steps) and 93 s (90 k-points, 2 steps) on 16 vCPUs (Intel Xeon).", "PBEsol+U single point with band energies, 3 runs (30 atoms, 90 k-points, spin-polarised): from 90 s (bands at 15 k-points) to 94 s (bands at 53 k-points) on 16 vCPUs, summing to 4.6 min.", "PBEsol+U DFPT permittivity and Born charges with their ground state (30 atoms, 36 k-points, further k-points of its own for the field's response, spin-polarised): 5.7 min on 16 vCPUs (Intel Xeon).", "phonopy, phonon spectrum and thermal properties from given force constants (30 atoms): 8 s on 4 vCPUs (AMD EPYC).", "phonopy, phonon density of states from given force constants (30 atoms): 4 s on 4 vCPUs (AMD EPYC).", "phonopy, phonon dispersion from given force constants (30 atoms): 2 s on 4 vCPUs (AMD EPYC).", "Together these used 262 vCPU-hours."]}}